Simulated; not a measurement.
{"formula": "Cd0.486Mg0.514Se", "space_group": "F-43m", "property": "random alloy", "of": {"alloy": "Cd1-xMgxSe", "x": 0.514}, "method": {"name": "r²SCAN+rVV10 on a special quasirandom cell of 70 atoms, at 0 K and without the entropy of mixing; the gap is HSE06's without spin–orbit coupling, self-consistent on one k-point, plus what a dense mesh adds in the end members, and with degenerate band edges averaged", "program": "The DFT code, and icet 4.0 for the arrangement", "known_error": "In our tests on 14 alloys of tetrahedral semiconductors, the gap (with spin–orbit coupling, where that was calculated) was on average 0.2 eV narrower than the measured one (mostly at low temperature); outside the nitrides the bowing was on average 0.1 eV off, and usually too small; and six alloys' interaction parameters lay on average 0.03 eV from those fitted to phase diagrams, usually above."}, "notes": ["The gap with spin–orbit coupling is HSE06's, less the 0.12 eV that the coupling takes from the end members' gaps in r²SCAN+rVV10, in proportion.", "The distances are means over each shared site's 4 nearest atoms.", "The formation energy is relative to hcp Cd, hcp Mg and trigonal Se.", "Our list of phases has no other structure of this formula, so none was compared."], "structure": {"cell": {"a": 6.01}, "sites": [[{"Cd": 0.486, "Mg": 0.514}, "4a", 0, 0, 0], ["Se", "4c", 0.25, 0.25, 0.25]], "relaxed_in": "r²SCAN+rVV10", "starting_structure": "one between the relaxed CdSe and MgSe, both begun in the structure of CdSe, which is a calculated one from the Materials Project"}, "values": {"band_gap_eV": 2.5, "band_gap_with_spin_orbit_eV": 2.38, "gap_type": "direct", "valence_top_at": "Γ", "conduction_bottom_at": "Γ", "bowing_at_this_x_eV": 0.49, "end_members_gaps_in_this_structure_eV": {"CdSe": 1.52, "MgSe": 3.67}, "mixing_energy_meV_per_atom": 1.7, "interaction_parameter_eV_per_shared_site": 0.014, "formation_energy_eV_per_atom": -1.096, "density_g_per_cm3": 4.47, "volume_Å3_per_atom": 27.14, "volume_above_vegards_law_percent": -0.1, "mean_nearest_neighbour_distances_Å": {"Cd–Se": 2.64, "Mg–Se": 2.57}}, "ground_state": {"method": "r²SCAN+rVV10", "program": "dft", "energy_above_hull_meV_per_atom": 14}, "notes_on_the_results": {"notes": ["Among measured and predicted phases the hull is of MgSe (Fm-3m) and CdSe (P6_3mc), and lies 12 meV per atom below the end members in this structure, from which the mixing energy is taken.", "The structure is the supercell's average, in CdSe's symmetry, and the atoms lie up to 0.12 Å from its sites. A learned potential took the relaxation's first steps, and DFT finished it."]}, "run_times": {"this_property": ["r²SCAN+rVV10 single point, 6 runs (2 atoms): from 3 s (9×9×9 k-mesh) to 6 s (280 k-points) on 4 vCPUs, summing to 28 s.", "r²SCAN+rVV10 relaxation, 2 runs (2 atoms, 4 steps): 5 s (7×7×7 k-mesh) and 5 s (6×6×6 k-mesh) on 4 vCPUs.", "r²SCAN+rVV10 relaxation (70 atoms, 2×2×2 k-mesh, 4 steps): 92 s on 16 vCPUs (AMD EPYC).", "r²SCAN+rVV10 single point with band energies, 6 runs (2 atoms): from 4 s (6×6×6 k-mesh, bands at 45 k-points) to 5 s (35 k-points, bands at 3 k-points) on 4 vCPUs, summing to 26 s.", "r²SCAN+rVV10 single point with band energies (70 atoms, 1 k-point, bands at 1 k-point): 23 s on 16 vCPUs (AMD EPYC).", "The learned potential PET-MAD, first guess at the structure, which DFT may not use (2 atoms): 12 s on 4 vCPUs (AMD EPYC).", "The learned potential PET-MAD, relaxations of the shaken end members, with the choice of their supercell (70 atoms): 40 s on 4 vCPUs (AMD EPYC).", "HSE06 single point with band energies, 4 runs (2 atoms, bands at 3 k-points): from 5 s (35 k-points) to 7 s (5×5×5 k-mesh) on 16 vCPUs (AMD EPYC), summing to 25 s.", "icet and the learned potential PET-MAD, search for a special quasirandom structure, and its relaxation to start DFT from (70 atoms): 28 s on 4 vCPUs (AMD EPYC).", "r²SCAN+rVV10+SOC single point with band energies, 2 runs (2 atoms, 35 k-points, bands at 3 k-points): 5 to 6 s each on 4 vCPUs (AMD EPYC).", "HSE06 single point with unfolded bands (70 atoms, 1 k-point, bands at 1 k-point): 16 min on 16 vCPUs (AMD EPYC).", "Together these used 5.1 vCPU-hours.", "Its runs, timed or not, include those on its pure end members."]}}